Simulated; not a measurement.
{"formula": "MgAu2Al", "space_group": "P4/mmm", "property": "optical response and colour of a metal", "method": {"name": "r²SCAN", "program": "dft", "known_error": "In our tests on 21 metals, its reflectance near 633 nm missed the measured one by 4 percentage points in the median, but by 19 to 28 in copper, TiN and AuAl₂, and in an earlier test by 38 in VN."}, "notes": ["The spectrum is that of independent particles, without local fields or spin–orbit coupling. The free electrons' damping isn't calculated, but taken as 0.1 eV. The transitions between bands are smeared by 0.1 eV, and their lifetimes, which would smooth peaks and dips, are left out.", "A reflectance is a flat surface's at normal incidence, and the colour is that of its mirror reflection in daylight. They and ε are means over polarisations. The film is free-standing and has that mean ε, and the sunlight is AM1.5G. The sphere is far smaller than the wavelength, and a value for a range is a mean over photon energy.", "r²SCAN puts the filled d bands of Au too high, so any transitions from them begin too low, in a true metal by some tenths of an eV.", "The lowest plasmon is taken as the first energy at which ε₁ rises through zero with an ε₂ under 2, or under 5 if that zero is sharp. The strongest peak of energy loss can lie far higher. Over 8 eV ε₁ often grazes zero, so the plasmon can be many eV wide, and another zero could have counted. Its energy hasn't been tested against measurement."], "caution": "The crystal's structure or ground state is in some doubt; see the notes after the results.", "structure": {"cell": {"a": 3.185, "c": 6.625}, "sites": [["Mg", "1a", 0, 0, 0], ["Au", "2h", 0.5, 0.5, 0.27], ["Al", "1b", 0, 0, 0.5]], "relaxed_in": "r²SCAN", "starting_structure": "a calculated one from the Alexandria database"}, "values": {"unscreened_plasma_energy_of_free_electrons_eV": 8.17, "least_unscreened_plasma_energy_over_polarisations_eV": 7.21, "polarisation_of_plasmon_and_onset": "across c", "lowest_plasmon_eV": 15.13, "interband_onset_eV": null, "reflectance_percent": {"450 nm": 82, "550 nm": 85, "633 nm": 84, "650 nm": 83}, "permittivity_at_633_nm": {"ε1": -34, "ε2": 22}, "interband_ε2": {"0.5 eV": 38, "0.75 eV": 21, "1 eV": 39, "1.25 eV": 48, "1.5 eV": 43, "2 eV": 19, "3 eV": 4.9, "5 eV": 2.6}, "plasmonic_quality_−ε1/ε2_at_633_nm": 1.5, "colour_CIELAB": {"L*": 94, "a*": -1, "b*": 2, "C*": 2}, "sunlight_absorbed_by_an_opaque_piece_percent": 18, "daylight_through_a_10_nm_film_percent": 18, "width_of_hyperbolic_range_eV": 0.0, "absorption_of_a_small_sphere_in_water_um2_per_um3": {"400 to 700 nm": 8.0, "700 to 1350 nm": 2.2}, "mean_interband_ε2_from_800_to_2500_nm": 37}, "ground_state": {"method": "r²SCAN", "program": "dft", "energy_above_hull_meV_per_atom": 62, "magnetic_order": "none"}, "notes_on_the_results": {"notes": ["The free electrons' plasma energy is 8.17 eV (8.6 across c and 7.2 along c). The plasmon is given for light polarised across c, where the crystal conducts best. That polarisation's ε₁ first rises through zero at 6.51 eV, but with an ε₂ of 3.0 that is too damped to count as a plasmon. With such a loss a zero counts only if its width is under a fifth of its energy, and this one's width is more than that energy. The lowest zero that is sharp, or has little loss, is the plasmon at 15.13 eV.", "Up to 8 eV, the mean ε₂ of the transitions between bands has a local peak of 48 at 1.3 eV. For light polarised across c, the ε₂ of the transitions between bands is already over 1 at 0.3 eV, the lowest energy that is looked at, so no onset is given. A clear window, in which it stays under 1 just above the plasmon, is looked for only where the plasmon lies under 5 eV.", "Between 0.5 and 5 eV, a small sphere of it in water absorbs with its most prominent peak at 4.29 eV, where its cross-section for each volume is 204 μm² per μm³ and ε is −3.4 + 2.2i. The sphere's plasmon needs ε₁ near −3.5 and a small ε₂.", "From 6.52 eV to 6.80 eV, ε₁ is negative for one polarisation and positive for another, and that is the widest of several such stretches. But to count as hyperbolic it has to be larger in size than ε₂ in both, and no such range is 0.05 eV wide. Within that stretch it comes nearest at 6.69 eV, where ε is 0.10 + 3.0i across c and −0.11 + 3.0i along c.", "The remaining notes are on the crystal's structure and ground state.", "The crystal's relaxation began in space group Pmmm with 4 atoms in the primitive cell, and ended within 0.03 Å of the higher symmetry of space group P4/mmm.", "The crystal lies 62 meV per atom above another structure of this formula, one built by analogy with a form of MgAu₂Ga, in space group P6_3/mmc."]}, "run_times": {"this_property": ["r²SCAN single point with independent-particle optics (4 atoms, 968 k-points, 484-point k-mesh for the optics, 48 bands, k·p interpolation between the k-points): 40 s on 4 vCPUs (Intel Xeon)."]}}